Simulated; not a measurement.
{"formula": "TaVCSe2", "space_group": "P3m1", "property": "relaxed structure and formation energy", "method": {"name": "r²SCAN+rVV10", "program": "dft", "known_error": "On layered crystals in our tests, it missed measured formation enthalpies by 0.08 eV per atom and volumes by 1.9% on average. Its competing phases and elements may have used any of our builds. Put on one zero, their energies agreed within 0.13 meV per atom in nine of ten, but about one magnetic run in fifty ended in another state."}, "notes": ["A learned potential took the relaxation's first steps, and DFT finished it. No distortion of lower symmetry was looked for, except any that an order of spins or orbitals brings, so the crystal may be unstable against one.", "The values with spin–orbit coupling rest on a further run, with no atom moved and the spins started along c. All the others leave it out.", "The hull is built from a list of measured and predicted phases of these elements, in the same method. Most of those were relaxed by a learned potential and then loosely by DFT, which in a few left the potential's cell as it was.", "In our tests the cohesive energies of 22 transition metals missed by 0.4 eV per atom on average, and a compound carries its elements' errors in proportion.", "The states at the Fermi level are averaged over about 0.1 eV.", "A label such as Se1 counts that element's sites, in the structure's order.", "Our list of phases has no other structure of this formula, so none was compared."], "caution": "Some of these results are doubtful; see the notes after them.", "values": {"formation_energy_eV_per_atom": -0.822, "energy_above_hull_meV_per_atom": 71, "cohesive_energy_eV_per_atom": 6.1, "band_gap_eV": 0.0, "states_at_fermi_level_per_eV_per_atom": 0.19, "unenhanced_sommerfeld_coefficient_mJ_per_K2_per_mol_of_atoms": 0.45, "density_g_per_cm3": 8.26, "volume_Å3_per_atom": 16.15, "magnetic_order": "antiferromagnetic", "kind_of_order_is_decided_in_this_method": false, "net_moment_μB_per_formula_unit": 0.0, "formation_energy_with_spin_orbit_eV_per_atom": -0.82, "band_gap_with_spin_orbit_eV": 0.0, "states_at_fermi_level_with_spin_orbit_per_eV_per_atom": 0.19, "dimensions_of_bonding": 2, "is_polar": true, "nearest_neighbours_Å": {"V–C": 2.13, "Ta–C": 2.2, "V–Se": 2.51, "Ta–Se": 2.6}, "neighbours": {"Ta": "3 C at 2.20 Å, 3 Se at 2.60 Å and 3 V at 2.89 Å [TaC₃Se₃ octahedron, angles 77 to 95°]", "V": "3 C at 2.13 Å, 3 Se at 2.51 Å and 3 Ta at 2.89 Å [VC₃Se₃ octahedron, angles 80 to 98°]", "C": "3 V at 2.13 Å and 3 Ta at 2.20 Å", "Se1": "3 V at 2.51 Å", "Se2": "3 Ta at 2.60 Å"}, "shortest_distances_of_other_pairs_Å": {"Ta–Ta": 3.23, "V–V": 3.23}, "lowest_mixture_of_other_formulas": [{"formula": "V3Se4", "space_group": "C2/m", "share_of_atoms": 0.467, "formation_energy_eV_per_atom": -1.055, "structure_is_from": "the Materials Project"}, {"formula": "Ta2CSe2", "space_group": "R-3m", "share_of_atoms": 0.333, "formation_energy_eV_per_atom": -0.916, "structure_is_by_analogy": true}, {"formula": "TaC", "space_group": "Fm-3m", "share_of_atoms": 0.133, "formation_energy_eV_per_atom": -0.721, "structure_is_from": "the Materials Project"}, {"formula": "C", "share_of_atoms": 0.067}], "energy_above_that_mixture_meV_per_atom": 71}, "structure": {"cell": {"a": 3.233, "c": 8.923}, "sites": [["Ta", "1a", 0, 0, 0], ["V", "1b", "1/3", "2/3", 0.2467], ["C", "1c", "2/3", "1/3", 0.1306], ["Se", "1a", 0, 0, 0.4341], ["Se", "1b", "1/3", "2/3", 0.7975]], "relaxed_in": "r²SCAN+rVV10", "before_relaxation": {"source": "a calculated one from the Open Quantum Materials Database", "space_group": "P3m1", "cell": {"a": 3.239, "c": 9.592}, "sites": [["Ta", "1a", 0, 0, 0], ["V", "1b", "1/3", "2/3", 0.2299], ["C", "1c", "2/3", "1/3", 0.1227], ["Se", "1a", 0, 0, 0.4064], ["Se", "1b", "1/3", "2/3", 0.8086]]}}, "notes_on_the_results": {"notes": ["Through its 3 C and 3 Se, Ta shares edges with 6 Ta and 3 V, and corners with 3 V. Through its 3 C and 3 Se, V shares edges with 3 Ta and 6 V, and corners with 3 Ta.", "The strongest bonds, judged by their lengths, form layers, and the shortest contact between those is Se–Se at 3.74 Å.", "The formation energy is relative to bcc Ta, bcc V, graphite and trigonal Se.", "The magnetic order is undecided, since the lowest states are too close to rank with confidence. DFT often gives a metal weak moments that the real one lacks, so this one's may not be real.", "It has no gap, as the valence and conduction bands overlap, by at least 0.33 eV.", "With spin–orbit coupling it has no gap, as the valence and conduction bands overlap by at least 0.38 eV. Without it there is none, as they overlap by at least 0.33 eV. The two overlaps come from different k-points, so a change in them needn't all be the coupling's."]}, "run_times": {"relaxation_and_ground_state": ["The learned potential PET-OMat, first guess at the structure, which DFT may not use (5 atoms): 7 s on 4 vCPUs (AMD EPYC).", "r²SCAN+rVV10 single point, 8 runs: from 6 s (5 atoms, 484 k-points, light settings) to 23 s (10 atoms, 242 k-points, spin-polarised, light settings) on 4 vCPUs (AMD EPYC), summing to 1.8 min.", "r²SCAN+rVV10 single point, 4 runs (spin-polarised, light settings): from 14 s (10 atoms, 288 k-points) to 34 s (20 atoms, 144 k-points) on 16 vCPUs (AMD EPYC), summing to 85 s.", "r²SCAN+rVV10 relaxation, 2 runs (5 atoms, 576 k-points): 12 s (2 steps) and 26 s (8 steps) on 4 vCPUs (AMD EPYC).", "r²SCAN+rVV10 relaxation, 6 runs: from 6 s (5 atoms, 1,125 k-points, 5 steps) to 47 s (10 atoms, 576 k-points, spin-polarised, 5 steps) on 16 vCPUs (AMD EPYC), summing to 2.6 min.", "r²SCAN+rVV10 single point with band energies, 3 runs (10 atoms, 576 k-points, spin-polarised): from 21 s (bands at 30 k-points) to 31 s (bands at 365 k-points) on 16 vCPUs (AMD EPYC), summing to 79 s.", "r²SCAN+rVV10 single point with density of states (10 atoms, 120 k-points, 960-point k-mesh for the density of states, spin-polarised): 29 s on 16 vCPUs (AMD EPYC).", "r²SCAN+rVV10+SOC single point with density of states (10 atoms, 120 k-points, 960-point k-mesh for the density of states): 60 s on 16 vCPUs (AMD EPYC).", "r²SCAN+rVV10+SOC single point with band energies (10 atoms, 120 k-points, bands at 15 k-points): 24 s on 16 vCPUs (AMD EPYC).", "Together these used 2.1 vCPU-hours."]}}